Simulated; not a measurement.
{"formula": "CsLaP4O12", "space_group": "P2_1", "property": "relaxed structure and ground state", "method": {"name": "PBEsol", "program": "VASP 6.6.1", "in_general": "The crystal is relaxed with density functional theory in VASP, a plane-wave PAW code, using PBEsol, a GGA functional, with spin. DFT starts from a learned potential's guess (PET-MAD or PET-OMat) where that lies near the starting structure, and from the starting structure too where the guess goes far. A few collinear magnetic orders are tried wherever a moment survives, and the relaxation keeps the starting symmetry unless such an order lowers it. All this is at 0 K, for perfectly ordered crystals, without zero-point energy, spin–orbit coupling, a Hubbard U or long-range dispersion forces. VASP gives the energies, forces and stresses, and our own optimiser moves the atoms and the cell, with the stress corrected for the finite cutoff."}, "values": {"volume_Å3_per_atom": 16.41, "density_g_per_cm3": 3.3, "formation_energy_eV_per_atom": -2.547, "band_gap_eV": 5.42, "least_direct_gap_eV": 5.42, "magnetic_order": "none"}, "structure": {"cell": {"a": 7.238, "b": 9.321, "c": 8.87, "beta": 99.26}, "sites": [["Cs", "2a", 0.1752, 0.0041, 0.1793], ["La", "2a", 0.298, 0.8369, 0.6979], ["P", "2a", 0.1458, 0.4625, 0.5441], ["P", "2a", 0.1945, 0.4092, 0.2275], ["P", "2a", 0.416, 0.6109, 0.0717], ["P", "2a", 0.4386, 0.2285, 0.6261], ["O", "2a", 0.0066, 0.8659, 0.8157], ["O", "2a", 0.0403, 0.8897, 0.4905], ["O", "2a", 0.159, 0.5988, 0.6334], ["O", "2a", 0.2281, 0.493, 0.3891], ["O", "2a", 0.2262, 0.5378, 0.1132], ["O", "2a", 0.2889, 0.3525, 0.6413], ["O", "2a", 0.3448, 0.2985, 0.2306], ["O", "2a", 0.3468, 0.0858, 0.5945], ["O", "2a", 0.3576, 0.6832, 0.9226], ["O", "2a", 0.4257, 0.7831, 0.4707], ["O", "2a", 0.4252, 0.0059, 0.9094], ["O", "2a", 0.4536, 0.7358, 0.1987]], "relaxed_in": "PBEsol", "starting_structure": "a measured one from the Crystallography Open Database", "before_relaxation": {"space_group": "P2_1", "cell": {"a": 7.218, "b": 9.254, "c": 8.864, "beta": 99.38}, "sites": [["Cs", "2a", 0.174, 0, 0.1749], ["La", "2a", 0.2978, 0.8346, 0.6973], ["P", "2a", 0.1474, 0.459, 0.544], ["P", "2a", 0.1946, 0.411, 0.2282], ["P", "2a", 0.4168, 0.6121, 0.0731], ["P", "2a", 0.4393, 0.2267, 0.6251], ["O", "2a", 0.005, 0.8675, 0.8175], ["O", "2a", 0.0374, 0.8892, 0.489], ["O", "2a", 0.1624, 0.5924, 0.6349], ["O", "2a", 0.2231, 0.4913, 0.3886], ["O", "2a", 0.2305, 0.54, 0.117], ["O", "2a", 0.2875, 0.3465, 0.6333], ["O", "2a", 0.3433, 0.3007, 0.2329], ["O", "2a", 0.3521, 0.0841, 0.5941], ["O", "2a", 0.3567, 0.6851, 0.9257], ["O", "2a", 0.423, 0.7828, 0.4651], ["O", "2a", 0.4263, 0.0062, 0.9106], ["O", "2a", 0.4607, 0.7361, 0.1993]]}}, "measured": ["Measured at an unlisted temperature: a = 7.218 Å, b = 9.254 Å, c = 8.864 Å and β = 99.38° (Sun et al., Acta Crystallographica E, 2004; COD 2203259). The relaxed volume is 1.1% larger. In the measured cell, the relaxed fractional coordinates put every atom within 0.09 Å of its measured place."], "notes_on_the_results": {"notes": ["Relaxed CsLaP₄O₁₂: space group P2_1, 36 atoms in the primitive cell, 16.41 Å³ per atom, 3.30 g/cm³", "Neighbours: Cs has 10 O at 3.01 to 3.77 Å [2 more O at 4.00 to 4.10 Å]. La has 8 O at 2.40 to 2.59 Å. P1, P2, P3 and P4 have 4 O at 1.48 to 1.63 Å. O1 has 1 P at 1.50 Å, 1 La at 2.51 Å and 2 Cs at 3.50 and 3.62 Å. O2, O3, O7 and O11 have 1 P at 1.49 to 1.50 Å, 1 La at 2.45 to 2.59 Å and 1 Cs at 3.01 to 3.27 Å. O4 and O6 have 2 P at 1.60 to 1.62 Å (130 to 143° apart). O5 has 2 P at 1.61 and 1.63 Å (132° apart) and 1 Cs at 3.58 Å. O8 and O10 have 1 P at 1.49 Å, 1 La at 2.40 to 2.54 Å and 1 Cs at 3.56 to 3.77 Å. O9 has 1 P at 1.48 Å and 1 La at 2.44 Å. O12 has 2 P at 1.61 and 1.62 Å (130° apart) and 1 Cs at 3.20 Å. The shortest Cs–P distance is 3.66 Å.", "Formation energy: −2.547 eV per atom, from bcc Cs (space group Im-3m), double hcp La (space group P6_3/mmc), black P (space group Cmce; measured enthalpies usually start from red P or else from white P, which lies higher) and O₂ molecules.", "Magnetism: no moments survive from a start with parallel spins.", "Band gap (PBEsol): 5.42 eV, direct, at Γ. The valence bands are as high at a point near k = (0, 0.33, 0.5), to within 0.01 eV. Here k is in the reciprocal axes of the conventional cell."]}, "run_times": {"this_calculation": ["The learned potential PET-MAD, first guess at the structure, which DFT may not use (36 atoms): 20 s on 4 vCPUs (AMD EPYC).", "VASP, PBEsol single point, 2 runs (36 atoms): 1.8 min (12 k-points, spin-polarised, light settings) and 4.3 min (40 k-points) on 32 vCPUs.", "The learned potential PET-OMat, finite-difference Hessian to precondition DFT's relaxation (36 atoms): 28 s on 4 vCPUs (Intel Xeon).", "VASP, PBEsol relaxation (36 atoms, 12 k-points, 6 steps): 18 min on 32 vCPUs (AMD EPYC).", "VASP, PBEsol single point with band energies (36 atoms, 16 k-points, bands at 89 k-points): 16 min on 32 vCPUs (Intel Xeon).", "Together these used 21 vCPU-hours."]}}